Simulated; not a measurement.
{"formula": "MgPd5", "space_group": "C2/m", "property": "optical response and colour of a metal", "method": {"name": "r²SCAN", "program": "dft", "known_error": "In our tests on 21 metals, its reflectance near 633 nm missed the measured one by 4 percentage points in the median, but by 19 to 28 in copper, TiN and AuAl₂, and in an earlier test by 38 in VN."}, "notes": ["The spectrum is that of independent particles, without local fields or spin–orbit coupling. The free electrons' damping isn't calculated, but taken as 0.1 eV. The transitions between bands are smeared by 0.1 eV, and their lifetimes, which would smooth peaks and dips, are left out.", "A reflectance is a flat surface's at normal incidence, and the colour is that of its mirror reflection in daylight. They and ε are means over polarisations. The film is free-standing and has that mean ε, and the sunlight is AM1.5G. The sphere is far smaller than the wavelength, and a value for a range is a mean over photon energy.", "The lowest plasmon is taken as the first energy at which ε₁ rises through zero with an ε₂ under 2, or under 5 if that zero is sharp."], "structure": {"cell": {"a": 4.802, "b": 8.344, "c": 4.802, "beta": 109.91}, "sites": [["Mg", "2a", 0, 0, 0], ["Pd", "2d", 0, 0.5, 0.5], ["Pd", "4g", 0, 0.3344, 0], ["Pd", "4h", 0, 0.1673, 0.5]], "relaxed_in": "r²SCAN", "starting_structure": "a calculated one from the Alexandria database"}, "values": {"unscreened_plasma_energy_of_free_electrons_eV": 4.75, "least_unscreened_plasma_energy_over_polarisations_eV": 4.19, "polarisation_of_plasmon_and_onset": "in the direction in which the crystal conducts best", "lowest_plasmon_eV": null, "interband_onset_eV": null, "reflectance_percent": {"450 nm": 58, "550 nm": 61, "633 nm": 65, "650 nm": 65}, "permittivity_at_633_nm": {"ε1": -9.8, "ε2": 18}, "interband_ε2": {"0.5 eV": 83, "0.75 eV": 51, "1 eV": 38, "1.25 eV": 29, "1.5 eV": 24, "2 eV": 17, "3 eV": 10, "5 eV": 5.6}, "plasmonic_quality_−ε1/ε2_at_633_nm": 0.55, "colour_CIELAB": {"L*": 83, "a*": 1, "b*": 4, "C*": 4}, "sunlight_absorbed_by_an_opaque_piece_percent": 32, "daylight_through_a_10_nm_film_percent": 26, "width_of_hyperbolic_range_eV": 0.0, "absorption_of_a_small_sphere_in_water_um2_per_um3": {"400 to 700 nm": 19, "700 to 1350 nm": 4.3}, "mean_interband_ε2_from_800_to_2500_nm": 41}, "ground_state": {"method": "r²SCAN", "program": "dft", "energy_above_hull_meV_per_atom": 2, "magnetic_order": "none"}, "notes_on_the_results": {"notes": ["The free electrons' plasma energy is 4.75 eV (5.2 nearly perpendicular to the bc plane, 4.8 along b and 4.2 at 5° from c). The plasmon is given for light polarised in the direction in which the crystal conducts best. That polarisation's ε₁ first rises through zero at 7.30 eV, but with an ε₂ of 2.0 that is too damped to count as a plasmon. With such a loss a zero counts only if its width is under a fifth of its energy, and this one's width is 3.63 eV. That polarisation has no plasmon up to 24 eV.", "For light polarised in the direction in which the crystal conducts best, the ε₂ of the transitions between bands is already over 1 at 0.3 eV, the lowest energy that is looked at, so no onset is given.", "At 633 nm, depending on the polarisation, the reflectance runs from 62 to 66%, a contrast of 4 points.", "The absorption of a small sphere of it in water has no strong, clear peak between 0.5 and 5 eV, but rises to 93 μm² per μm³ by 5 eV. The sphere's plasmon needs ε₁ near −3.5 and a small ε₂.", "From 7.24 eV to 7.32 eV, ε₁ is negative for one polarisation and positive for another. But to count as hyperbolic it has to be larger in size than ε₂ in both, and no such range is 0.05 eV wide. Within that stretch it comes nearest at 7.28 eV, where ε is −0.06 + 1.9i along b and 0.06 + 2.0i nearly perpendicular to the ab plane."]}, "run_times": {"this_property": ["r²SCAN single point with independent-particle optics (6 atoms, 9×9×9 k-mesh, 106 bands, k·p interpolation between the k-points): 2.6 min on 4 vCPUs (AMD EPYC)."]}}